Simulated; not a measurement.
{"formula": "CaMg3Rh2", "space_group": "P6/mmm", "property": "Bader charges", "method": {"name": "r²SCAN, with Bader's analysis of the density", "program": "our DFT code", "known_error": "In our tests on over 100 crystals, our DFT code's and VASP's mean charges of an element differed by 0.01 e in the median, and by about 0.3 e at most, in perchlorates, where our DFT code's match a calculation with all the electrons."}, "notes": ["A Bader charge is not an oxidation state: in a salt it's usually smaller, and in an alloy it also counts how the atoms share the space.", "Our own script averages the atoms' charges, and gives any maximum of the density on a bond between two like atoms of a non-metal or metalloid to those atoms.", "Electrons between the atoms, as in an electride, count as an atom's unless the density has a maximum there."], "values": {"mean_charges_e": {"Ca": 1.38, "Mg": 1.39, "Rh": -2.78}, "mean_basin_volumes_Å3": {"Ca": 15.3, "Mg": 7.8, "Rh": 40.2}}, "structure": {"cell": {"a": 9.859, "c": 4.248}, "sites": [["Ca", "1a", 0, 0, 0], ["Ca", "2d", "1/3", "2/3", 0.5], ["Mg", "3f", 0.5, 0, 0], ["Mg", "6k", 0.2908, 0, 0.5], ["Rh", "6l", 0.1828, 0.3656, 0]], "relaxed_in": "r²SCAN", "starting_structure": "a calculated one from the Alexandria database"}, "ground_state": {"method": "r²SCAN", "program": "our DFT code", "energy_above_hull_meV_per_atom": 49, "magnetic_order": "none"}, "run_times": {"this_property": ["Our DFT code, r²SCAN single point with Bader charges (18 atoms, 300 k-points): 1.9 min on 4 vCPUs (Intel Xeon)."]}}